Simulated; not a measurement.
{"formula": "Ra2Sc2O5", "space_group": "Pbam", "property": "refractive index and optical absorption", "method": {"name": "r²SCAN by independent particles, moved to HSE06's gap, without excitons, local fields, phonons or spin–orbit coupling", "program": "dft", "known_error": "In our tests on 54 crystals with direct gaps over 1.2 eV, it missed the refractive index measured below the gap by 3% on average, while Abbe numbers were about a quarter too high, and absorption near the edge was often only half the measured."}, "notes": ["Coordinates of k are in the reciprocal axes of the conventional cell.", "The remaining notes are on the crystal's structure and ground state.", "Nearly all the compounds of Ra from which the hull is built are copies of like elements' compounds, so a missing competing phase is likelier than usual.", "The gap in r²SCAN is typically 20 to 30% too narrow, by our tests."], "structure": {"cell": {"a": 6.071, "b": 12.024, "c": 4.055}, "sites": [["Ra", "4g", 0.2414, 0.1261, 0], ["Sc", "4h", 0.2244, 0.8654, 0.5], ["O", "2b", 0, 0, 0.5], ["O", "4g", 0.2066, 0.3959, 0], ["O", "4h", 0.0045, 0.745, 0.5]], "relaxed_in": "r²SCAN", "starting_structure": "a guess, made by putting other elements into another crystal's structure, with its cell estimated from like compounds, by learned potentials and a fit to DFT's volumes"}, "values": {"refractive_index_at_long_wavelengths": 1.99, "electronic_permittivity": 3.94, "refractive_index_at_589_nm": 2.03, "refractive_index_at_589_nm_by_polarisation": {"along a": 2.01, "along b": 2.03, "along c": 2.03}, "birefringence_at_long_wavelengths": 0.016, "birefringence_at_589_nm": 0.018, "abbe_number": 35, "onset_of_direct_absorption_at_1_per_μm_eV": 4.64, "onset_above_band_gap_eV": 0.63, "onset_of_direct_absorption_at_10_per_μm_eV": 5.2, "direct_absorption_at_589_nm_per_μm": 0, "efficiency_of_an_ideal_solar_cell_0.5_μm_thick_by_direct_absorption_percent": 0.0}, "ground_state": {"method": "r²SCAN", "program": "dft", "energy_above_hull_meV_per_atom": 21, "magnetic_order": "none"}, "notes_on_the_results": {"notes": ["Every transition is moved up by 1.04 eV, which makes the least direct gap 4.21 eV, as in HSE06. The band gap in HSE06 is 4.01 eV, and without phonons nothing is absorbed between the two.", "The transition across r²SCAN's least direct gap, at a point near k = (0.1, 0, 0.5), is forbidden or nearly so: its Kane energy 2|p|²/m is under 0.01 eV. The first transition at that point whose mean Kane energy is 1 eV or more lies 0.69 eV higher.", "Direct absorption that is under 1 per μm, but can still matter in a thick piece, begins at the least direct gap of 4.21 eV.", "Some polarisation reaches 1 per μm at 4.33 eV, and at 4.76 eV all of them do, a spread of 0.43 eV. By axis, it is first reached at 4.68 eV along a, 4.76 eV along b and 4.33 eV along c. In between, the strongest absorption falls back to 0.93 per μm, at 4.54 eV.", "Up to 11 eV, the mean ε₂, smoothed by 0.1 eV, has peaks of 5.4 at 7.2 eV and 5.2 at 9.8 eV.", "The onsets share the error of HSE06's gap. In our tests on crystals other than halides to which it gave 4 to 6 eV, HSE06 missed 14 measured band gaps by 0.4 eV on average, nearly always too narrow, and 28 edges of absorption by as much, either way."]}, "run_times": {"this_property": ["HSE06 single point with band energies (18 atoms, 32 k-points, bands at 5 k-points): 22 s on 32 vCPUs (Intel Xeon).", "r²SCAN single point with independent-particle optics, 2 runs (18 atoms, 60 k-points): 42 s (1 k-point for the optics, 71 empty bands) and 8.1 min (101 empty bands, k·p interpolation between the k-points) on 4 vCPUs (Intel Xeon).", "Together these used 47 vCPU-minutes."]}}